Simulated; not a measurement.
{"formula": "AgInSn", "space_group": "Cm", "property": "orbital make-up of the electronic states", "method": {"name": "r²SCAN, with Löwdin's projections of the states", "program": "our DFT code", "known_error": "In our tests on 61 crystals, our DFT code and VASP agreed within 0.05 eV on a centre and 1 point on a share nine times in ten, but another choice of orbitals often changes a share by 10 to 60% of itself, and typically moves a centre by 0.1 eV, or by 0.3 for an early metal's d and 0.7 for a metal's p."}, "notes": ["Our DFT code projects the states on free atoms' orbitals, made orthogonal by Löwdin's method, and our own script averages over energy, so counts and shares are approximate.", "A shell's centre is the mean energy of the middle 80% of its filled states, over all its element's atoms, and its marks are the means around their 10% and 90% points. Its count includes its share of the bonds, so a formally empty shell has one too.", "Energies are from the Fermi level, and states are counted down to −12 eV, or −17 for In 5s, In 5p, Sn 5s and Sn 5p. A shell may have gaps between its marks, so its centre is a mean and needn't be a level. Weight in a distant band can pull a mark far out, and the centre too.", "Densities of states are of both spins, and are converged to about 5%, except beside narrow peaks and in dips. Those at the Fermi level are averaged over about 0.1 eV, so beside a steep edge they take in its tail.", "The rest of the states lies in shells that aren't named, such as most elements' outer s, or in no orbital, as between the atoms. Most metals' empty p shells aren't projected on, so their neighbours' counts and shares take in part of that weight.", "These states are calculated without spin–orbit coupling, which would split In 5p and Sn 5p.", "The remaining notes are on the crystal's structure and ground state.", "r²SCAN puts grey tin, the reference for Sn, about 0.1 eV per atom too far below white tin, the metal (against the real difference in Mehl et al., arXiv:2010.07168). So a metal's formation energy can be about 0.1 eV too high for each Sn atom, as our fit to measured intermetallics also finds, with a wide scatter. That changes its energy above the hull only where elemental Sn is a competing phase."], "structure": {"cell": {"a": 9.703, "b": 4.414, "c": 7.994, "beta": 122.31}, "sites": [["Ag", "2a", 0, 0, 0], ["Ag", "2a", 0.2996, 0, 0.3663], ["In", "2a", 0.3143, 0, 0.7465], ["In", "2a", 0.7341, 0, 0.0515], ["Sn", "2a", 0.5568, 0, 0.2847], ["Sn", "2a", 0.9699, 0, 0.6209]], "relaxed_in": "r²SCAN", "starting_structure": "a calculated one from the Alexandria database"}, "values": {"filled_shells": {"Ag 4d": {"electrons_per_atom": 9.7, "centre_eV": -5.45, "lower_mark_eV": -6.3, "upper_mark_eV": -4.4}, "In 5s": {"electrons_per_atom": 1.4, "centre_eV": -5.04, "lower_mark_eV": -8.6, "upper_mark_eV": -1.2}, "In 5p": {"electrons_per_atom": 1.9, "centre_eV": -3.63, "lower_mark_eV": -8.5, "upper_mark_eV": -0.7}, "Sn 5s": {"electrons_per_atom": 1.6, "centre_eV": -6.91, "lower_mark_eV": -9.4, "upper_mark_eV": -2.0}, "Sn 5p": {"electrons_per_atom": 2.6, "centre_eV": -3.04, "lower_mark_eV": -6.9, "upper_mark_eV": -0.6}}, "states_at_the_fermi_level_per_eV_per_atom": 0.29, "mean_states_per_eV_per_atom_in_ranges_from_the_fermi_level": {"−1.5 to 0 eV": 0.38, "−0.3 to 0 eV": 0.31, "0 to 0.3 eV": 0.29, "0 to 1.5 eV": 0.38}, "shares_at_the_fermi_level_percent": {"Sn 5p": 41, "In 5p": 26, "In 5s": 11, "Sn 5s": 9, "Ag 4d": 5, "the rest": 7}, "states_at_the_fermi_level_per_eV_per_atom_of_its_element": {"Ag 4d": 0.047, "In 5s": 0.092, "In 5p": 0.23, "Sn 5s": 0.074, "Sn 5p": 0.36}}, "ground_state": {"method": "r²SCAN", "program": "our DFT code", "energy_above_hull_meV_per_atom": 89, "magnetic_order": "none"}, "notes_on_the_results": {"notes": ["Within 1.5 eV of the Fermi level the density of states, per eV and atom and averaged over about 0.1 eV, is highest (0.44) at +1.40 eV. Within 1.5 eV of the Fermi level it is lowest (0.28) at +0.05 eV.", "The remaining notes are on the crystal's structure and ground state.", "The crystal's relaxation began in space group P1 with 6 atoms in the primitive cell, and ended within 0.03 Å of the higher symmetry of space group Cm."]}, "run_times": {"this_property": ["Our DFT code, r²SCAN single point with density of states (6 atoms, 432 k-points, 2,380-point k-mesh for the density of states): 1.7 min on 16 vCPUs (Intel Xeon)."]}}